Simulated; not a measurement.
{"formula": "Ag2SiS3", "space_group": "Cmc2_1", "property": "relaxed structure and formation energy", "method": {"name": "r²SCAN", "program": "dft", "known_error": "On compounds other than oxides and halides in our tests, it missed measured formation enthalpies by 0.06 eV per atom and volumes by 1.6% on average. Its competing phases and elements may have used any of our builds. Put on one zero, their energies agreed within 0.13 meV per atom in nine of ten, but about one magnetic run in fifty ended in another state."}, "notes": ["The hull is built from a list of measured and predicted phases of these elements, in the same method. Most of those were relaxed by a learned potential and then loosely by DFT, which in a few left the potential's cell as it was.", "In our tests the cohesive energies of 22 transition metals missed by 0.4 eV per atom on average, and a compound carries its elements' errors in proportion.", "A label such as S1 counts that element's sites, in the structure's order.", "The formation energy is relative to fcc Ag, diamond Si and orthorhombic S₈.", "r²SCAN puts Cu's and Ag's filled d levels too high, so such a compound's gap is typically 0.6 to 1.1 eV too narrow, and can close."], "values": {"formation_energy_eV_per_atom": -0.46, "energy_above_hull_meV_per_atom": 12, "cohesive_energy_eV_per_atom": 3.67, "band_gap_eV": 1.7, "gap_is_direct": false, "least_direct_gap_eV": 2.14, "density_g_per_cm3": 4.42, "volume_Å3_per_atom": 21.31, "magnetic_order": "none", "dimensions_of_bonding": 3, "is_polar": true, "nearest_neighbours_Å": {"Si–S": 2.08, "Ag–S": 2.51}, "neighbours": {"Ag": "4 S at 2.51 to 2.63 Å [AgS₄ tetrahedron, angles 98 to 121°]", "Si": "4 S (2 at 2.08, 1 at 2.19 and 1 at 2.25 Å) [SiS₄ tetrahedron, angles 105 to 117°]", "S1": "2 Si at 2.19 and 2.25 Å (119° apart) and 2 Ag at 2.62 Å", "S2": "1 Si at 2.08 Å and 3 Ag (1 at 2.51, 1 at 2.54 and 1 at 2.63 Å)"}, "shortest_distances_of_other_pairs_Å": {"Ag–Ag": 3.42, "Ag–Si": 3.73, "Si–Si": 3.82}, "lowest_mixture_of_other_formulas": [{"formula": "Ag10Si3S11", "space_group": "P-1", "share_of_atoms": 0.8, "formation_energy_eV_per_atom": -0.4, "structure_is_from": "the Materials Project"}, {"formula": "SiS2", "space_group": "Ibam", "share_of_atoms": 0.2, "formation_energy_eV_per_atom": -0.759, "structure_is_from": "the Materials Project"}], "energy_above_that_mixture_meV_per_atom": 12}, "measured": ["Measured on Ag2SiS3 (monoclinic, P21/c): density 4.3988 g/cm³ (calculated from X-ray cell)."], "structure": {"cell": {"a": 11.546, "b": 7.055, "c": 6.28}, "sites": [["Ag", "8b", 0.1482, 0.1353, 0], ["Si", "4a", 0, 0.3463, 0.472], ["S", "4a", 0, 0.3707, 0.8288], ["S", "8b", 0.1537, 0.2077, 0.3953]], "relaxed_in": "r²SCAN", "before_relaxation": {"source": "a calculated one from the Open Quantum Materials Database", "space_group": "Cmc2_1", "cell": {"a": 11.789, "b": 7.005, "c": 6.355}, "sites": [["Ag", "8b", 0.1554, 0.1478, 0], ["Si", "4a", 0, 0.3452, 0.4705], ["S", "4a", 0, 0.3677, 0.8277], ["S", "8b", 0.151, 0.2023, 0.3956]]}}, "notes_on_the_results": {"notes": ["DFT reaches this structure both by itself and after a learned potential has taken the relaxation's first steps. No distortion of lower symmetry was looked for, except any that an order of spins or orbitals brings, so the crystal may be unstable against one.", "Through its 4 S, Ag shares corners with 7 Ag (Ag–S–Ag 82 to 111°) and 5 Si. Through its 4 S, Si shares corners with 10 Ag and 2 Si (Si–S–Si 119°).", "Another structure of this formula, one from the Materials Project in space group P2_1/c, lies 9 meV per atom below the crystal. That structure has a formation energy of −0.469 eV per atom and 21.5 Å³ per atom, and is listed with 24 atoms in its primitive cell. On its own mesh of k-points, that structure's gap is 1.9 eV in r²SCAN. The Materials Project or the COD lists a sample in that space group.", "The relaxed crystal is itself among the listed phases, one built by analogy with a form of Ag₂GeS₃.", "No moments survive from a start with parallel spins.", "The band gap is indirect, from the zone-boundary point k = (1, 0, 0) to Γ. The least direct gap lies at Γ. Here k is in the reciprocal axes of the conventional cell."]}, "run_times": {"relaxation_and_ground_state": ["The learned potential PET-MAD, first guess at the structure, which DFT may not use (12 atoms): 14 s on 4 vCPUs (Intel Xeon).", "r²SCAN single point, 3 runs (12 atoms): from 15 s (36 k-points, spin-polarised) to 21 s (160 k-points) on 4 vCPUs (AMD EPYC), summing to 52 s.", "r²SCAN relaxation, 2 runs (12 atoms, 6 steps): 16 s (3×3×3 k-mesh) and 22 s (36 k-points) on 4 vCPUs (AMD EPYC).", "r²SCAN single point with band energies, 2 runs (12 atoms, 36 k-points): 14 s (bands at 8 k-points) and 23 s (bands at 56 k-points) on 4 vCPUs (AMD EPYC).", "Together these used 9.4 vCPU-minutes."]}}